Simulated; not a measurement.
{"what": "Modifying a surface, as before an etch: N replaced by 3 Br, on bare β-Si₃N₄(10-10)", "coverage": "6 exchanges in the cell, which is 4.5 per nm², or 1 for each (1×1) cell of the unreconstructed face", "series": "The coverage changes, through 1, 2, 3, 4 and 6 in the cell.", "method": "Plane-wave PAW DFT in our DFT code, with a smooth cutoff centred on 570 eV, a Γ-centred 2×2 mesh, a dipole correction, and Gaussian smearing of 0.02 eV, extrapolated to zero. Slabs and gases were relaxed in r²SCAN+rVV10. RPBE, rev-vdW-DF2 and HSE06 are single points on the r²SCAN+rVV10 structures and lattice, and of those only rev-vdW-DF2 has dispersion. The cell keeps the untreated lattice, so a modified layer can be strained. Energies have no zero-point, thermal or spin–orbit terms, and none is a barrier. Each slab's energy had a search for lower electronic states, spin-polarised ones included (a lighter one in HSE06). Each gas is the lowest of a few shapes, in each functional's own lowest spin, which needn't be the measured ground state.", "starting_surface": "H₁₂N₄₈Si₃₆, over 132.4 Å². The slab was cut from the bulk crystal, with six planes of Si. Its lowest layers are held at the bulk's places, and their cut bonds are capped with H. Its top was annealed with the learned potential PET-MAD-S 1.6, and r²SCAN+rVV10 then chose among several forms. This is the cleaved face, on which half of the threefold Si atoms have sunk towards a fourth N. It has states in the gap.", "search": "Basin hopping with short anneals, on the learned potentials PET-MAD-XS and PET-MAD-S (1.6), which have no spin, tried 26,637 structures, with the added atoms on the surface, in its bonds and beneath it. From the lowest, 200 more were tried on another learned potential. The lowest structures at a neighbouring coverage (after a further search) and with other added elements were also tried here, first on a learned potential. The surface's own atoms could move, but none was added or lost beyond the exchange, which fixes only the net composition. A structure didn't count if a molecule had come off, if two like added atoms had bonded, if one lay among the held atoms, or if it stood over 6 Å above the starting top. DFT calculated 20 of them and relaxed 12, with PET-MAD-S choosing the optimiser's steps. The lowest in this cell needn't be the real surface's form, nor one that it can reach.", "known_errors": "This surface's values haven't been checked against measurements. On elemental metals, r²SCAN+rVV10 overbound 14 measured adatoms by a mean 12% of their bonds (0.41 eV), and RPBE erred by 5%. Against nine measured enthalpies of reactions among main-group gases, the bare electronic energies were off by a mean 2% (0.16 eV) in r²SCAN+rVV10, 8% in RPBE, 5% in rev-vdW-DF2 and 2% in HSE06. Against four of tungsten's fluorides, which also lack spin–orbit coupling, r²SCAN+rVV10 overbound by a mean 7% (0.9 eV). Removal energies haven't been checked against measurements, and aren't etch rates. They can jump by several eV between coverages, with how well the hole heals. Of about 1,600 whose remaining atoms another calculation also reached, a fifth were over 10% lower with the rest in its lowest known form. RPBE's removal energies can be far below the others'. In one test each on Si, TiN and HfO₂, relaxing the slabs in RPBE at its own volume raised them by 1, 5 and 19% (up to 0.65 eV), which closed under a fifth of that difference. A second search, twice as hard and from another seed, ended over 0.05 eV a cell above or below the first in 3 of 78 plain overlayers, and in 33 of 76 rebuilt layers. Those 33 differed by a median 3% of the mean reaction energy (0.04 eV), and four by over 10%. On the same structures and one k-point, VASP differed from our DFT code by a mean 0.7% in both 173 reaction energies (0.01 eV) and 100 removal energies (0.03 eV). Lower structures can still have been missed. A rebuilt layer's shift of levels depends on the structure that its search ended in, which all the methods share. In 76 such layers a second search moved it by a mean 22% (0.24 eV) in r²SCAN+rVV10, and by up to 2 eV, with a change of sign. It moved 78 plain overlayers' shifts by a mean 4%, and seven of those by 0.05 to 0.5 eV.", "lowest_structure_in_r²SCAN+rVV10": "Back bonds broken in the cell, besides those of the atoms that were exchanged: 18. Added atoms that lie beneath a neighbour: 0. Atoms other than H, N, O, S and halogens that lie over 1.2 Å from the starting places that they best match: 12 Si (up to 5.5 Å; 11 lifted by over 1.5 Å, and at most 4.3). With so many moved, another matching of the atoms could give far fewer broken and new bonds. New bonds among the surface's own atoms: 19 Si–N.", "reaction_energies_eV (negative is downhill)": [{"reaction": "N(surface) + 3 HBr(g) → 3 Br(surface) + NH₃(g)", "mean_from_the_starting_surface": {"r²SCAN+rVV10": -3.73, "RPBE": -3.04, "rev-vdW-DF2": -3.49, "HSE06": -3.45}, "methods_on_its_sign": "they agree", "mean_from_4_to_6_in_the_cell": {"r²SCAN+rVV10": -3.62, "RPBE": -2.1, "rev-vdW-DF2": -3.26, "HSE06": -3.01}}, {"reaction": "N(surface) + 3/2 Br₂(g) → 3 Br(surface) + 1/2 N₂(g)", "mean_from_the_starting_surface": {"r²SCAN+rVV10": -4.3, "RPBE": -3.66, "rev-vdW-DF2": -3.98, "HSE06": -3.97}, "methods_on_its_sign": "they agree"}], "taking_off_an_atom": {"about": "The energy to take one atom of the surface into the gas, alone or with ligands from within 5 Å. PET-MAD-S ranked up to 12 unlike atoms that have enough within that reach, mostly with only their own and the nearest others, and DFT relaxed what the easiest of those left behind. That had no further search, so each value is an upper bound on its reaction's energy in this cell. A lone atom was taken from a modified site. Bonds and moves are net changes, since a like atom can drop into the hole. Only these products were tried.", "from_this_surface": [{"leaves_as": "SiBr₄(g)", "its_unpaired_electrons_in_r²SCAN+rVV10": 0, "energy_eV": {"r²SCAN+rVV10": 4.18, "RPBE": 1.28, "rev-vdW-DF2": 3.75, "HSE06": 3.12}, "methods_on_the_sign": "they agree", "bonds_cut": {"Si–Br": 2, "Si–N": 2}, "its_ligands": "It had 2 of its 4 ligands, and took 2 from other atoms.", "atoms_tried": 4, "largest_move_of_the_rest_Å": 1.87}]}, "the_modified_layer": {"about": "All in r²SCAN+rVV10, as means over each group. For the surface's own atoms, two numbers are the values before and after the modification. Bonds are judged by distance. A back bond joins two of the starting surface's atoms, other than H and terminal groups, and counts as broken once it's 25% longer or another atom has gone into it. ICOHP (more negative for a stronger covalent bond, and not a bond energy) and the bond order ICOBI come from our DFT code's own, still provisional projection, and compare only between bonds of the same elements. Bader's charges are left out where their basins are in doubt. Löwdin's depend on the projection, and show only trends.", "added_atoms": [{"atoms": "18 Br, bonded to 1 Si", "height_over_those_Å": 0.73, "Bader_charge_e": -0.71, "Löwdin_charge_e": -0.16, "Br–Si": {"length_Å": 2.2, "ICOHP_eV": -6.89, "ICOBI": 0.91}}], "lowest_and_highest_added_atom_over_the_starting_top_Å": [0.36, 5.4], "mean_distance_to_the_nearest_like_added_atom_Å": {"Br": 3.38}, "the_surface's_atoms": [{"atoms": "1 Si, bonded to 1 Br of the added atoms", "rise_Å": 1.12, "Bader_charge_e": [3.12, 3.12], "change_of_Löwdin_charge_e": -0.19, "back_bonds_an_atom": {"before": 3.0, "kept": 1.0, "broken": 1.0, "lost_in_the_exchange": 1.0, "new": {"N": 2.0}}, "kept_back_bonds": {"to": "N", "length_Å": [1.651, 1.74], "ICOHP_eV": [-9.62, -7.98], "ICOBI": [0.996, 0.803]}}, {"atoms": "5 lifted Si, bonded to 1 Br of the added atoms", "rise_Å": 1.59, "Bader_charge_e": [3.19, 3.11], "change_of_Löwdin_charge_e": -0.14, "back_bonds_an_atom": {"before": 4.0, "kept": 2.0, "broken": 1.4, "lost_in_the_exchange": 0.6, "new": {"N": 1.0}}, "kept_back_bonds": {"to": "N", "length_Å": [1.697, 1.734], "ICOHP_eV": [-8.81, -7.96], "ICOBI": [0.885, 0.799]}}, {"atoms": "6 lifted Si, bonded to 2 Br of the added atoms", "rise_Å": 3.89, "Bader_charge_e": [3.14, 2.99], "change_of_Löwdin_charge_e": -0.34, "back_bonds_an_atom": {"before": 3.7, "kept": 1.0, "broken": 1.5, "lost_in_the_exchange": 1.2, "new": {"N": 1.0}}, "kept_back_bonds": {"to": "N", "length_Å": [1.728, 1.747], "ICOHP_eV": [-8.2, -7.58], "ICOBI": [0.828, 0.787]}}], "broken_back_bonds_in_the_cell": 18}, "levels_eV": {"about": "The edges are the highest filled and lowest empty levels on the mesh, from the vacuum over the top face. The whole slab's are often states of its untreated back, so the upper half's take only levels with a third or more of their weight above about the starting slab's middle, and can jump by 1 eV or more as a level crosses that share. They are a thin slab's, which may be surface states, and aren't the bulk's ionisation energy or electron affinity.", "edges": {"r²SCAN+rVV10": {"before": {"whole_slab": [-5.14, -3.24], "upper_half": [-5.14, -3.24]}, "after": {"whole_slab": [-6.5, -2.52], "upper_half": [-6.5, -2.52]}}, "HSE06": {"before": {"whole_slab": [-5.7, -2.94], "upper_half": [-5.7, -2.94]}, "after": {"whole_slab": [-6.98, -2.31], "upper_half": [-6.98, -2.31]}}}, "rise_of_the_vacuum_level_over_the_held_atoms'_potential": {"r²SCAN+rVV10": -0.06, "RPBE": -0.06, "rev-vdW-DF2": -0.12, "HSE06": -0.07}}, "other_structures": {"others_that_r²SCAN+rVV10_relaxed_to_within_0.01_to_0.2_eV_a_cell": 1}, "structure": {"about": "Relaxed in r²SCAN+rVV10, in Cartesian Å, and without its 36 deepest atoms.", "cell": [[11.558, 0.0, 0.0], [-1.572, 11.451, 0.0], [0.0, 0.0, 26.0]], "added": ["Br 4.06 1.31 13.78", "Br -0.43 5.08 13.75", "Br 6.83 8.82 13.75", "Br 10.10 8.24 13.51", "Br 3.47 4.71 13.21", "Br 7.51 1.18 13.21", "Br 3.75 9.74 13.14", "Br 0.89 2.15 13.14", "Br 7.79 5.58 12.27", "Br 8.89 11.27 12.19", "Br 1.71 7.45 12.19", "Br 0.81 10.84 11.16", "Br 10.67 2.33 9.79", "Br 4.17 8.00 9.79", "Br 7.32 2.35 9.15", "Br 4.65 4.69 9.15", "Br 0.77 8.12 8.74", "Br 9.67 10.44 8.74"], "others": ["Si 4.91 11.17 11.93", "Si 2.16 3.49 11.93", "Si 7.47 9.66 11.82", "Si 0.31 5.83 11.82", "Si 9.20 7.21 11.78", "Si 3.79 1.00 11.62", "N 6.08 10.29 10.97", "N 1.12 4.53 10.97", "N 5.33 0.56 10.94", "N 3.15 2.47 10.94", "N 8.31 8.42 10.90", "N 10.53 6.49 10.90", "Si 5.57 9.65 9.43", "Si 0.56 3.94 9.43", "Si 5.69 0.88 9.28", "Si 3.41 2.86 9.28", "Si 8.46 8.65 9.20", "Si -0.83 6.67 9.20", "N 1.90 3.26 8.53", "N 4.72 10.89 8.53", "N 4.22 1.49 8.53", "N 6.91 9.00 8.53", "N -0.26 5.18 8.53", "N 9.21 7.22 8.52", "Si 3.96 1.20 6.84", "Si 4.56 10.73 6.83", "Si 1.76 3.10 6.83", "Si 8.95 6.92 6.83", "Si 6.74 8.82 6.82", "Si -0.43 5.00 6.82", "N 9.48 5.33 6.35", "N 7.30 7.23 6.35", "N 2.92 11.06 6.35", "N 2.32 1.51 6.35", "N 5.10 9.14 6.35", "N 0.11 3.41 6.35", "N 7.13 0.46 5.95", "N 2.75 4.27 5.95", "N 7.74 9.99 5.94", "N 0.56 6.17 5.94", "N 4.95 2.37 5.94", "N 9.94 8.09 5.93", "Si 6.14 1.52 5.00", "Si 6.75 11.06 5.00", "Si 3.95 3.42 5.00", "Si 8.94 9.15 5.00", "Si -0.43 7.24 5.00", "Si 1.76 5.33 5.00", "Si 2.61 10.73 4.63", "Si 4.80 8.82 4.63", "Si 2.00 1.19 4.63", "Si 6.99 6.91 4.63", "Si 9.18 5.00 4.63", "Si -0.19 3.10 4.63"]}, "run_times": ["r²SCAN+rVV10 relaxation of the starting surface in our DFT code, with other functionals' single points (96 atoms): 328 s on 16 vCPUs (AMD EPYC).", "r²SCAN+rVV10 relaxations of a gas in our DFT code, with other functionals' single points, 5 runs (2 to 5 atoms): 56 to 321 s each on 8 vCPUs (AMD EPYC, Intel Xeon).", "relaxations with the treatment undone, on the learned potential PET-MAD-S (1.6): 105 s on 16 vCPUs (AMD EPYC 9755).", "HSE06 single points in our DFT code, from r²SCAN+rVV10's states (96 atoms): 635 s on 32 vCPUs (Intel Xeon).", "basin hopping on the learned potentials PET-MAD-XS and PET-MAD-S (1.6), 4 runs (108 atoms): 2,311 to 3,417 s each on 16 vCPUs (AMD EPYC, Intel Xeon).", "random changes to structures, with no calculation: 9 s on 4 vCPUs (AMD EPYC).", "relaxations with a learned potential, and not DFT, 3 runs (108 atoms): 2 to 22 s each on one shared H100.", "r²SCAN+rVV10 relaxations of a coverage's candidates in our DFT code, with other functionals' single points (108 atoms): 3,043 s on 16 vCPUs (Intel Xeon).", "r²SCAN+rVV10 relaxations of the surfaces that products leave behind, in our DFT code, with other functionals' single points (103 atoms): 1,020 s on 16 vCPUs (Intel Xeon).", "HSE06 single points in our DFT code, from r²SCAN+rVV10's states (108 atoms): 53 s on one H100."]}